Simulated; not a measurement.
{"formula": "MoCr5Si2", "space_group": "P-4m2", "property": "orbital make-up of the electronic states", "method": {"name": "r²SCAN, with Löwdin's projections of the states", "program": "our DFT code", "known_error": "In our tests on 61 crystals, our DFT code and VASP agreed within 0.05 eV on a centre and 1 point on a share nine times in ten, but another choice of orbitals often changes a share by 10 to 60% of itself, and typically moves a centre by 0.1 eV, or by 0.3 for an early metal's d and 0.7 for a metal's p."}, "notes": ["Our DFT code projects the states on free atoms' orbitals, made orthogonal by Löwdin's method, and our own script averages over energy, so counts and shares are approximate.", "A shell's centre is the mean energy of the middle 80% of its filled states, over all its element's atoms, and its marks are the means around their 10% and 90% points. Its count includes its share of the bonds, so a formally empty shell has one too.", "Energies are from the Fermi level, and states are counted down to −17 eV. A shell may have gaps between its marks, so its centre is a mean and needn't be a level. Weight in a distant band can pull a mark far out, and the centre too.", "Densities of states are of both spins, and are converged to about 5%, except beside narrow peaks and in dips. Those at the Fermi level are averaged over about 0.1 eV, so beside a steep edge they take in its tail.", "The rest of the states lies in shells that aren't named, such as most elements' outer s, or in no orbital, as between the atoms. Most metals' empty p shells aren't projected on, so their neighbours' counts and shares take in part of that weight.", "The remaining notes are on the crystal's structure and ground state.", "r²SCAN puts the magnetic metals Cr, Fe and Co too low in energy beside many of their compounds, so one that has been made can seem unstable, most of all where that element is among its competing phases.", "r²SCAN can give a metal moments that are too large, or that the real one lacks, and can choose the wrong order."], "caution": "The crystal's structure or ground state is in some doubt; see the notes after the results.", "structure": {"cell": {"a": 4.583, "c": 4.637}, "sites": [["Mo", "1a", 0, 0, 0], ["Cr", "1d", 0, 0, 0.5], ["Cr", "4k", 0.253, 0.5, 0.2491], ["Si", "2g", 0, 0.5, 0.7394]], "relaxed_in": "r²SCAN", "starting_structure": "a calculated one from the Open Quantum Materials Database"}, "values": {"filled_shells": {"Mo 4d": {"electrons_per_atom": 5.4, "centre_eV": -3.2, "lower_mark_eV": -6.0, "upper_mark_eV": -1.0}, "Cr 3d": {"electrons_per_atom": 5.2, "centre_eV": -2.42, "lower_mark_eV": -4.8, "upper_mark_eV": -0.7}, "Si 3p": {"electrons_per_atom": 3.0, "centre_eV": -4.39, "lower_mark_eV": -6.2, "upper_mark_eV": -1.8}}, "states_at_the_fermi_level_per_eV_per_atom": 0.58, "mean_states_per_eV_per_atom_in_ranges_from_the_fermi_level": {"−1.5 to 0 eV": 0.79, "−0.3 to 0 eV": 0.55, "0 to 0.3 eV": 0.6, "0 to 1.5 eV": 0.94}, "shares_at_the_fermi_level_percent": {"Cr 3d": 79, "Mo 4d": 10, "Si 3p": 5, "the rest": 7}, "states_at_the_fermi_level_per_eV_per_atom_of_its_element": {"Mo 4d": 0.47, "Cr 3d": 0.73, "Si 3p": 0.11}}, "ground_state": {"method": "r²SCAN", "program": "our DFT code", "energy_above_hull_meV_per_atom": 43, "magnetic_order": "antiferromagnetic"}, "notes_on_the_results": {"notes": ["Within 1.5 eV of the Fermi level the density of states, per eV and atom and averaged over about 0.1 eV, is highest (1.39) at −1.30 eV. It stays above half of that from −2.08 to −0.93 eV, which reaches beyond those 1.5 eV. Within 1.5 eV of the Fermi level it is lowest (0.50) at −0.35 eV.", "The remaining notes are on the crystal's structure and ground state.", "In its magnetic order, a distortion strains the crystal by up to 0.2%, which is averaged out in the structure that is given."]}, "run_times": {"this_property": ["Our DFT code, r²SCAN single point with density of states (8 atoms, 8×8×8 k-mesh, 14×14×14 k-mesh for the density of states, spin-polarised): 2.1 min on 16 vCPUs (AMD EPYC)."]}}